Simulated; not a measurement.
{"series": "Hf0.5Zr0.5O2, in a cell of 32 formula units, as a film at -1% strain", "what_changes": "the film's plane", "about": "These values are gathered from the members' own records, and the series may have further members that aren't given here. A pair of members is compared in the methods that have both. The methods disagree on it if two put it in opposite orders, each by more than any stated margin, and it's otherwise too close to tell if one is within that margin. Signs are counted likewise. A percentage is null where the mean size is within the margin. Agreement between methods doesn't show that they're right.", "quantities": [{"quantity": "the monoclinic (P2₁/c) phase's energy over that of the polar phase in the film's named orientation, in meV per formula unit", "methods_and_checks": ["DFT, from structures that the learned potential PET-MAD proposed. Each semilocal functional has its own relaxations, and any other method is a single point on those of r²SCAN+rVV10. A film is a bulk cell, strained from its own composition's stress-free polar phase. This phase takes its lowest orientation on that plane in r²SCAN+rVV10, while the polar one that it's set against isn't turned. The other methods mostly keep that orientation, which needn't be their lowest. The nearest checks against measurements follow, for r²SCAN+rVV10. The tetragonal phase's energy over the monoclinic's at 0 K, against the heats of that change in hot HfO2 and ZrO2: 28% too high on 2 values (mark 30%); the change is 98% off. This missed our marks. Whether the dopants with which one lab found a high remanent polarisation (Y, La, Sr, Ba, Nd, Sm and Er) favour polar over monoclinic HfO2, at 6.25%, more than those with a low one (Al, Ga, In, Mg, Co and Ni): 42 of 42 pairs go the right way. This met our marks. The order within either group wasn't tested. Which way HfO2's phases move with more Y, Sr, Ba, Mg or Ce, against experiment: 5 of 6 go the right way. This met our marks. The wrong one is Mg's."], "members": [{"member": "(001)", "r²SCAN": -46.6, "PBEsol": -48.0, "LDA": -36.1, "HSE06": -53.6}, {"member": "(111)", "note": "Its own record lists a doubt. The cell that is listed as the monoclinic phase is strongly distorted, and lies 34% of the way to the tetragonal phase.", "r²SCAN": 11.8, "PBEsol": 20.8, "LDA": 41.0, "HSE06": -1.8}, {"member": "(011)", "r²SCAN+rVV10": 16.7, "r²SCAN": -0.8, "PBEsol": 3.3, "LDA": 21.2, "HSE06": -18.9}, {"member": "(101)", "note": "Its own record lists a doubt. The cell that is listed as the monoclinic phase is strongly distorted, and lies 36% of the way to the tetragonal phase.", "r²SCAN": 33.7, "PBEsol": 48.7, "LDA": 73.0, "HSE06": 17.7}]}, {"quantity": "the tetragonal (P4₂/nmc) phase's energy over that of the polar phase in the film's named orientation, in meV per formula unit", "methods_and_checks": ["DFT, from structures that the learned potential PET-MAD proposed. Each semilocal functional has its own relaxations, and any other method is a single point on those of r²SCAN+rVV10. A film is a bulk cell, strained from its own composition's stress-free polar phase. This phase takes its lowest orientation on that plane in r²SCAN+rVV10, while the polar one that it's set against isn't turned. The other methods mostly keep that orientation, which needn't be their lowest. The nearest checks against measurements follow, for r²SCAN+rVV10. The tetragonal phase's energy over the monoclinic's at 0 K, against the heats of that change in hot HfO2 and ZrO2: 28% too high on 2 values (mark 30%); the change is 98% off. This missed our marks. Whether the dopants with which one lab found a high remanent polarisation (Y, La, Sr, Ba, Nd, Sm and Er) favour polar over monoclinic HfO2, at 6.25%, more than those with a low one (Al, Ga, In, Mg, Co and Ni): 42 of 42 pairs go the right way. This met our marks. The order within either group wasn't tested. Which way HfO2's phases move with more Y, Sr, Ba, Mg or Ce, against experiment: 5 of 6 go the right way. This met our marks. The wrong one is Mg's."], "members": [{"member": "(001)", "r²SCAN+rVV10": 54.1, "r²SCAN": 57.0, "PBEsol": 50.4, "LDA": 39.3, "HSE06": 53.1}, {"member": "(111)", "r²SCAN+rVV10": 49.9, "r²SCAN": 52.4, "PBEsol": 46.7, "LDA": 35.0, "HSE06": 48.5}, {"member": "(011)", "r²SCAN+rVV10": 50.2, "r²SCAN": 52.8, "PBEsol": 47.2, "LDA": 37.1, "HSE06": 49.1}, {"member": "(101)", "r²SCAN+rVV10": 56.3, "r²SCAN": 58.8, "PBEsol": 52.4, "LDA": 40.4, "HSE06": 55.1}], "agreement": {"margin": 2.0, "all methods": {"on_each_member's_sign": {"agree": 4, "disagree": 0}, "on_each_pair's_order": {"agree": 4, "disagree": 0, "too_close_to_tell": 2}}, "r²SCAN against r²SCAN+rVV10": {"on_each_member's_sign": {"agree": 4, "disagree": 0}, "on_each_pair's_order": {"agree": 4, "disagree": 0, "too_close_to_tell": 2}, "mean_difference": 2.62, "mean_absolute_difference_as_percent_of_the_mean_size": 5.0, "mean_absolute_difference_in_changes_between_members_as_percent_of_their_mean_size": 5.6}, "PBEsol against r²SCAN+rVV10": {"on_each_member's_sign": {"agree": 4, "disagree": 0}, "on_each_pair's_order": {"agree": 4, "disagree": 0, "too_close_to_tell": 2}, "mean_difference": -3.45, "mean_absolute_difference_as_percent_of_the_mean_size": 6.6, "mean_absolute_difference_in_changes_between_members_as_percent_of_their_mean_size": 13.9}, "LDA against r²SCAN+rVV10": {"on_each_member's_sign": {"agree": 4, "disagree": 0}, "on_each_pair's_order": {"agree": 4, "disagree": 0, "too_close_to_tell": 2}, "mean_difference": -14.7, "mean_absolute_difference_as_percent_of_the_mean_size": 27.9, "mean_absolute_difference_in_changes_between_members_as_percent_of_their_mean_size": 36.8}, "HSE06 against r²SCAN+rVV10": {"on_each_member's_sign": {"agree": 4, "disagree": 0}, "on_each_pair's_order": {"agree": 4, "disagree": 0, "too_close_to_tell": 2}, "mean_difference": -1.17, "mean_absolute_difference_as_percent_of_the_mean_size": 2.2, "mean_absolute_difference_in_changes_between_members_as_percent_of_their_mean_size": 5.6}}}, {"quantity": "the best-oriented polar phase's energy over that of the polar phase in the film's named orientation, in meV per formula unit", "methods_and_checks": ["DFT, from structures that the learned potential PET-MAD proposed. Each semilocal functional has its own relaxations, and any other method is a single point on those of r²SCAN+rVV10. A film is a bulk cell, strained from its own composition's stress-free polar phase. This phase takes its lowest orientation on that plane in r²SCAN+rVV10, while the polar one that it's set against isn't turned. The other methods mostly keep that orientation, which needn't be their lowest. The nearest checks against measurements follow, for r²SCAN+rVV10. The tetragonal phase's energy over the monoclinic's at 0 K, against the heats of that change in hot HfO2 and ZrO2: 28% too high on 2 values (mark 30%); the change is 98% off. This missed our marks. Whether the dopants with which one lab found a high remanent polarisation (Y, La, Sr, Ba, Nd, Sm and Er) favour polar over monoclinic HfO2, at 6.25%, more than those with a low one (Al, Ga, In, Mg, Co and Ni): 42 of 42 pairs go the right way. This met our marks. The order within either group wasn't tested. Which way HfO2's phases move with more Y, Sr, Ba, Mg or Ce, against experiment: 5 of 6 go the right way. This met our marks. The wrong one is Mg's."], "members": [{"member": "(001)", "r²SCAN+rVV10": 0.0, "r²SCAN": 0.0, "PBEsol": 0.0, "LDA": 0.0, "HSE06": 0.0}, {"member": "(111)", "r²SCAN+rVV10": 0.0, "r²SCAN": 0.0, "PBEsol": 0.0, "LDA": 0.0, "HSE06": 0.0}, {"member": "(011)", "r²SCAN+rVV10": 0.0, "r²SCAN": 0.0, "PBEsol": 0.0, "LDA": 0.0, "HSE06": 0.0}, {"member": "(101)", "r²SCAN+rVV10": 0.0, "r²SCAN": 0.0, "PBEsol": 0.0, "LDA": 0.0, "HSE06": 0.0}], "agreement": {"margin": 2.0, "all methods": {"on_each_member's_sign": {"agree": 0, "disagree": 0, "too_close_to_tell": 4}, "on_each_pair's_order": {"agree": 0, "disagree": 0, "too_close_to_tell": 6}}, "r²SCAN against r²SCAN+rVV10": {"on_each_member's_sign": {"agree": 0, "disagree": 0, "too_close_to_tell": 4}, "on_each_pair's_order": {"agree": 0, "disagree": 0, "too_close_to_tell": 6}, "mean_difference": 0.0, "mean_absolute_difference_as_percent_of_the_mean_size": null, "mean_absolute_difference_in_changes_between_members_as_percent_of_their_mean_size": null}, "PBEsol against r²SCAN+rVV10": {"on_each_member's_sign": {"agree": 0, "disagree": 0, "too_close_to_tell": 4}, "on_each_pair's_order": {"agree": 0, "disagree": 0, "too_close_to_tell": 6}, "mean_difference": 0.0, "mean_absolute_difference_as_percent_of_the_mean_size": null, "mean_absolute_difference_in_changes_between_members_as_percent_of_their_mean_size": null}, "LDA against r²SCAN+rVV10": {"on_each_member's_sign": {"agree": 0, "disagree": 0, "too_close_to_tell": 4}, "on_each_pair's_order": {"agree": 0, "disagree": 0, "too_close_to_tell": 6}, "mean_difference": 0.0, "mean_absolute_difference_as_percent_of_the_mean_size": null, "mean_absolute_difference_in_changes_between_members_as_percent_of_their_mean_size": null}, "HSE06 against r²SCAN+rVV10": {"on_each_member's_sign": {"agree": 0, "disagree": 0, "too_close_to_tell": 4}, "on_each_pair's_order": {"agree": 0, "disagree": 0, "too_close_to_tell": 6}, "mean_difference": 0.0, "mean_absolute_difference_as_percent_of_the_mean_size": null, "mean_absolute_difference_in_changes_between_members_as_percent_of_their_mean_size": null}}}, {"quantity": "the polar phase's gap, in eV", "methods_and_checks": ["DFT, from structures that the learned potential PET-MAD proposed. Each semilocal functional has its own relaxations, and any other method is a single point on those of r²SCAN+rVV10. A film is a bulk cell, strained from its own composition's stress-free polar phase. The gap counts a defect's level. The nearest checks against measurements follow. The HSE06 gap, against a film of Hf0.5Zr0.5O2: 6% too high on 1 value (mark 10%). This met our marks."], "members": [{"member": "(001)", "r²SCAN+rVV10": 4.6, "r²SCAN": 4.59, "PBEsol": 4.04, "LDA": 4.06, "HSE06": 5.74}, {"member": "(111)", "r²SCAN+rVV10": 4.6, "r²SCAN": 4.59, "PBEsol": 4.04, "LDA": 4.07, "HSE06": 5.73}, {"member": "(011)", "r²SCAN+rVV10": 4.59, "r²SCAN": 4.58, "PBEsol": 4.03, "LDA": 4.06, "HSE06": 5.72}, {"member": "(101)", "r²SCAN+rVV10": 4.6, "r²SCAN": 4.6, "PBEsol": 4.05, "LDA": 4.07, "HSE06": 5.74}], "agreement": {"margin": 0.03, "all methods": {"on_each_member's_sign": {"agree": 4, "disagree": 0}, "on_each_pair's_order": {"agree": 0, "disagree": 0, "too_close_to_tell": 6}}, "r²SCAN against r²SCAN+rVV10": {"on_each_member's_sign": {"agree": 4, "disagree": 0}, "on_each_pair's_order": {"agree": 0, "disagree": 0, "too_close_to_tell": 6}, "mean_difference": -0.0075, "mean_absolute_difference_as_percent_of_the_mean_size": 0.2, "mean_absolute_difference_in_changes_between_members_as_percent_of_their_mean_size": null}, "PBEsol against r²SCAN+rVV10": {"on_each_member's_sign": {"agree": 4, "disagree": 0}, "on_each_pair's_order": {"agree": 0, "disagree": 0, "too_close_to_tell": 6}, "mean_difference": -0.557, "mean_absolute_difference_as_percent_of_the_mean_size": 12.1, "mean_absolute_difference_in_changes_between_members_as_percent_of_their_mean_size": null}, "LDA against r²SCAN+rVV10": {"on_each_member's_sign": {"agree": 4, "disagree": 0}, "on_each_pair's_order": {"agree": 0, "disagree": 0, "too_close_to_tell": 6}, "mean_difference": -0.532, "mean_absolute_difference_as_percent_of_the_mean_size": 11.6, "mean_absolute_difference_in_changes_between_members_as_percent_of_their_mean_size": null}, "HSE06 against r²SCAN+rVV10": {"on_each_member's_sign": {"agree": 4, "disagree": 0}, "on_each_pair's_order": {"agree": 0, "disagree": 0, "too_close_to_tell": 6}, "mean_difference": 1.14, "mean_absolute_difference_as_percent_of_the_mean_size": 24.7, "mean_absolute_difference_in_changes_between_members_as_percent_of_their_mean_size": null}}}, {"quantity": "the barrier to uniform reversal by the tetragonal structure, in meV per formula unit", "methods_and_checks": ["DFT, from structures that the learned potential PET-MAD proposed. Each semilocal functional has its own relaxations, and any other method is a single point on those of r²SCAN+rVV10. A film is a bulk cell, strained from its own composition's stress-free polar phase. A barrier is its top over the starting state, so it leaves out the larger climb from any lower structure on the way. Barriers have no measured values. The nearest checks against measurements follow, for r²SCAN+rVV10. The steepest slope of a uniform reversal's energy against its polarisation, on the route where it's least, against the coercive fields along c of (111) HfO2 films with Ce, Y or Zr: 7.7 times as large on 5 values (mark 50%). This missed our marks. Films switch by nuclei and moving walls."], "members": [{"member": "(001)", "r²SCAN+rVV10": 65.2, "r²SCAN": 64.4, "PBEsol": 61.3, "LDA": 58.4, "HSE06": 61.3}, {"member": "(111)", "r²SCAN+rVV10": 62.5, "r²SCAN": 60.7, "PBEsol": 59.0, "LDA": 57.7, "HSE06": 57.4}, {"member": "(011)", "r²SCAN+rVV10": 61.1, "r²SCAN": 60.3, "PBEsol": 58.0, "LDA": 56.1, "HSE06": 57.0}, {"member": "(101)", "r²SCAN+rVV10": 66.9, "r²SCAN": 65.1, "PBEsol": 63.2, "LDA": 61.5, "HSE06": 62.0}], "agreement": {"margin": 2.0, "all methods": {"on_each_member's_sign": {"agree": 4, "disagree": 0}, "on_each_pair's_order": {"agree": 3, "disagree": 0, "too_close_to_tell": 3}}, "r²SCAN against r²SCAN+rVV10": {"on_each_member's_sign": {"agree": 4, "disagree": 0}, "on_each_pair's_order": {"agree": 4, "disagree": 0, "too_close_to_tell": 2}, "mean_difference": -1.3, "mean_absolute_difference_as_percent_of_the_mean_size": 2.0, "mean_absolute_difference_in_changes_between_members_as_percent_of_their_mean_size": 19.9}, "PBEsol against r²SCAN+rVV10": {"on_each_member's_sign": {"agree": 4, "disagree": 0}, "on_each_pair's_order": {"agree": 4, "disagree": 0, "too_close_to_tell": 2}, "mean_difference": -3.55, "mean_absolute_difference_as_percent_of_the_mean_size": 5.6, "mean_absolute_difference_in_changes_between_members_as_percent_of_their_mean_size": 12.9}, "LDA against r²SCAN+rVV10": {"on_each_member's_sign": {"agree": 4, "disagree": 0}, "on_each_pair's_order": {"agree": 3, "disagree": 0, "too_close_to_tell": 3}, "mean_difference": -5.5, "mean_absolute_difference_as_percent_of_the_mean_size": 8.6}, "HSE06 against r²SCAN+rVV10": {"on_each_member's_sign": {"agree": 4, "disagree": 0}, "on_each_pair's_order": {"agree": 4, "disagree": 0, "too_close_to_tell": 2}, "mean_difference": -4.5, "mean_absolute_difference_as_percent_of_the_mean_size": 7.0, "mean_absolute_difference_in_changes_between_members_as_percent_of_their_mean_size": 21.9}}}, {"quantity": "the barrier to uniform reversal across the cation planes, in meV per formula unit", "methods_and_checks": ["DFT, from structures that the learned potential PET-MAD proposed. Each semilocal functional has its own relaxations, and any other method is a single point on those of r²SCAN+rVV10. A film is a bulk cell, strained from its own composition's stress-free polar phase. A barrier is its top over the starting state, so it leaves out the larger climb from any lower structure on the way. Barriers have no measured values. The nearest checks against measurements follow, for r²SCAN+rVV10. The steepest slope of a uniform reversal's energy against its polarisation, on the route where it's least, against the coercive fields along c of (111) HfO2 films with Ce, Y or Zr: 7.7 times as large on 5 values (mark 50%). This missed our marks. Films switch by nuclei and moving walls."], "members": [{"member": "(001)", "r²SCAN+rVV10": 148.4, "r²SCAN": 159.8, "PBEsol": 153.1, "LDA": 153.1, "HSE06": 178.3}, {"member": "(111)", "r²SCAN+rVV10": 143.1, "r²SCAN": 156.3, "PBEsol": 147.7, "LDA": 145.1, "HSE06": 174.3}, {"member": "(011)", "r²SCAN+rVV10": 149.0, "r²SCAN": 161.6, "PBEsol": 153.6, "LDA": 151.0, "HSE06": 180.2}, {"member": "(101)", "r²SCAN+rVV10": 139.9, "r²SCAN": 153.8, "PBEsol": 144.5, "LDA": 140.2, "HSE06": 171.5}], "agreement": {"margin": 2.0, "all methods": {"on_each_member's_sign": {"agree": 4, "disagree": 0}, "on_each_pair's_order": {"agree": 5, "disagree": 0, "too_close_to_tell": 1}}, "r²SCAN against r²SCAN+rVV10": {"on_each_member's_sign": {"agree": 4, "disagree": 0}, "on_each_pair's_order": {"agree": 5, "disagree": 0, "too_close_to_tell": 1}, "mean_difference": 12.8, "mean_absolute_difference_as_percent_of_the_mean_size": 8.8, "mean_absolute_difference_in_changes_between_members_as_percent_of_their_mean_size": 24.8}, "PBEsol against r²SCAN+rVV10": {"on_each_member's_sign": {"agree": 4, "disagree": 0}, "on_each_pair's_order": {"agree": 5, "disagree": 0, "too_close_to_tell": 1}, "mean_difference": 4.62, "mean_absolute_difference_as_percent_of_the_mean_size": 3.2, "mean_absolute_difference_in_changes_between_members_as_percent_of_their_mean_size": 0.9}, "LDA against r²SCAN+rVV10": {"on_each_member's_sign": {"agree": 4, "disagree": 0}, "on_each_pair's_order": {"agree": 5, "disagree": 0, "too_close_to_tell": 1}, "mean_difference": 2.25, "mean_absolute_difference_as_percent_of_the_mean_size": 1.6, "mean_absolute_difference_in_changes_between_members_as_percent_of_their_mean_size": 40.5}, "HSE06 against r²SCAN+rVV10": {"on_each_member's_sign": {"agree": 4, "disagree": 0}, "on_each_pair's_order": {"agree": 5, "disagree": 0, "too_close_to_tell": 1}, "mean_difference": 31.0, "mean_absolute_difference_as_percent_of_the_mean_size": 21.3, "mean_absolute_difference_in_changes_between_members_as_percent_of_their_mean_size": 15.6}}}, {"quantity": "the barrier on the lowest free path found, in meV per formula unit", "methods_and_checks": ["DFT, from structures that the learned potential PET-MAD proposed. Each semilocal functional has its own relaxations, and any other method is a single point on those of r²SCAN+rVV10. A film is a bulk cell, strained from its own composition's stress-free polar phase. A barrier is its top over the starting state, so it leaves out the larger climb from any lower structure on the way. On a free path the rows of atoms needn't reverse in step, so its barrier depends on the cell's size. The main method is r²SCAN+rVV10. The other methods have only the saddle that is highest in the main one. Barriers have no measured values. The nearest checks against measurements follow, for r²SCAN+rVV10. The steepest slope of a uniform reversal's energy against its polarisation, on the route where it's least, against the coercive fields along c of (111) HfO2 films with Ce, Y or Zr: 7.7 times as large on 5 values (mark 50%). This missed our marks. Films switch by nuclei and moving walls."], "members": [{"member": "(001)", "r²SCAN+rVV10": 33.2, "r²SCAN": 33.3, "PBEsol": 30.4, "LDA": 33.4, "HSE06": 36.0}, {"member": "(111)", "r²SCAN+rVV10": 39.2, "r²SCAN": 39.7, "PBEsol": 36.6, "LDA": 39.4, "HSE06": 41.4}, {"member": "(011)", "r²SCAN+rVV10": 34.6, "r²SCAN": 35.0, "PBEsol": 32.0, "LDA": 34.9, "HSE06": 35.5}, {"member": "(101)", "r²SCAN+rVV10": 52.4, "PBEsol": 52.2, "LDA": 51.7}]}, {"quantity": "the polarisation that reverses by the tetragonal structure, in μC/cm²", "methods_and_checks": ["DFT, from structures that the learned potential PET-MAD proposed. Each semilocal functional has its own relaxations, and any other method is a single point on those of r²SCAN+rVV10. A film is a bulk cell, strained from its own composition's stress-free polar phase. The nearest checks against measurements follow, for r²SCAN+rVV10. The polarisation by the tetragonal route, against spontaneous ones inferred from Y-doped HfO2 films: 12% off on 3 values (mark 20%). This met our marks. That polarisation, against √3 times the remanent one of (111) HfO2 films with Ce, Y or Zr: 2.1 times as large on 5 values (mark 20%); the changes are 46% off; 2 of 2 go the right way. This missed our marks. A remanent value counts only the part of a film that is polar and switches."], "members": [{"member": "(001)", "r²SCAN+rVV10": 57.2, "r²SCAN": 55.5, "PBEsol": 57.6, "LDA": 59.4}, {"member": "(111)", "r²SCAN+rVV10": 56.0, "r²SCAN": 54.2, "PBEsol": 56.6, "LDA": 58.7}, {"member": "(011)", "r²SCAN+rVV10": 56.0, "r²SCAN": 54.4, "PBEsol": 56.6, "LDA": 58.5}, {"member": "(101)", "r²SCAN+rVV10": 56.2, "r²SCAN": 54.3, "PBEsol": 56.7, "LDA": 58.9}], "agreement": {"margin": 0.3, "all methods": {"on_each_member's_sign": {"agree": 4, "disagree": 0}, "on_each_pair's_order": {"agree": 3, "disagree": 0, "too_close_to_tell": 3}}, "r²SCAN against r²SCAN+rVV10": {"on_each_member's_sign": {"agree": 4, "disagree": 0}, "on_each_pair's_order": {"agree": 3, "disagree": 0, "too_close_to_tell": 3}, "mean_difference": -1.75, "mean_absolute_difference_as_percent_of_the_mean_size": 3.1, "mean_absolute_difference_in_changes_between_members_as_percent_of_their_mean_size": 26.3}, "PBEsol against r²SCAN+rVV10": {"on_each_member's_sign": {"agree": 4, "disagree": 0}, "on_each_pair's_order": {"agree": 3, "disagree": 0, "too_close_to_tell": 3}, "mean_difference": 0.525, "mean_absolute_difference_as_percent_of_the_mean_size": 0.9, "mean_absolute_difference_in_changes_between_members_as_percent_of_their_mean_size": 18.4}, "LDA against r²SCAN+rVV10": {"on_each_member's_sign": {"agree": 4, "disagree": 0}, "on_each_pair's_order": {"agree": 3, "disagree": 0, "too_close_to_tell": 3}, "mean_difference": 2.52, "mean_absolute_difference_as_percent_of_the_mean_size": 4.5, "mean_absolute_difference_in_changes_between_members_as_percent_of_their_mean_size": 44.7}}}, {"quantity": "the polarisation that reverses across the cation planes, in μC/cm²", "methods_and_checks": ["DFT, from structures that the learned potential PET-MAD proposed. Each semilocal functional has its own relaxations, and any other method is a single point on those of r²SCAN+rVV10. A film is a bulk cell, strained from its own composition's stress-free polar phase. The nearest checks against measurements follow, for r²SCAN+rVV10. The polarisation by the tetragonal route, against spontaneous ones inferred from Y-doped HfO2 films: 12% off on 3 values (mark 20%). This met our marks. That polarisation, against √3 times the remanent one of (111) HfO2 films with Ce, Y or Zr: 2.1 times as large on 5 values (mark 20%); the changes are 46% off; 2 of 2 go the right way. This missed our marks. A remanent value counts only the part of a film that is polar and switches."], "members": [{"member": "(001)", "r²SCAN+rVV10": 66.4, "r²SCAN": 67.5, "PBEsol": 66.3, "LDA": 66.5}, {"member": "(111)", "r²SCAN+rVV10": 66.2, "r²SCAN": 67.3, "PBEsol": 65.9, "LDA": 65.8}, {"member": "(011)", "r²SCAN+rVV10": 66.3, "r²SCAN": 67.3, "PBEsol": 66.0, "LDA": 66.1}, {"member": "(101)", "r²SCAN+rVV10": 66.3, "r²SCAN": 67.6, "PBEsol": 66.0, "LDA": 65.8}], "agreement": {"margin": 0.3, "all methods": {"on_each_member's_sign": {"agree": 4, "disagree": 0}, "on_each_pair's_order": {"agree": 0, "disagree": 0, "too_close_to_tell": 6}}, "r²SCAN against r²SCAN+rVV10": {"on_each_member's_sign": {"agree": 4, "disagree": 0}, "on_each_pair's_order": {"agree": 0, "disagree": 0, "too_close_to_tell": 6}, "mean_difference": 1.12, "mean_absolute_difference_as_percent_of_the_mean_size": 1.7, "mean_absolute_difference_in_changes_between_members_as_percent_of_their_mean_size": null}, "PBEsol against r²SCAN+rVV10": {"on_each_member's_sign": {"agree": 4, "disagree": 0}, "on_each_pair's_order": {"agree": 0, "disagree": 0, "too_close_to_tell": 6}, "mean_difference": -0.25, "mean_absolute_difference_as_percent_of_the_mean_size": 0.4, "mean_absolute_difference_in_changes_between_members_as_percent_of_their_mean_size": null}, "LDA against r²SCAN+rVV10": {"on_each_member's_sign": {"agree": 4, "disagree": 0}, "on_each_pair's_order": {"agree": 0, "disagree": 0, "too_close_to_tell": 6}, "mean_difference": -0.25, "mean_absolute_difference_as_percent_of_the_mean_size": 0.5, "mean_absolute_difference_in_changes_between_members_as_percent_of_their_mean_size": null}}}]}